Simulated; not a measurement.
{"formula": "TiNiP", "space_group": "P2_1/m", "property": "plasma frequency and Fermi velocity", "method": {"name": "r²SCAN", "program": "The DFT code and BoltzTraP2 26.3.1", "known_error": "In our tests on 28 metals, its plasma frequencies missed the measured ones by 13% in the median and were mostly too high, most of all in the magnets Fe and FeSn, at 1.7 and 2.6 times the measured."}, "notes": ["BoltzTraP2 interpolated the bands from 1836 irreducible k-points. The sums over the Fermi surface are at 300 K, without spin–orbit coupling. The plasma frequency is Drude's, unscreened. All electrons are taken to have one mean free path λ, which isn't calculated. Correlations that make electrons heavier are left out."], "caution": "The crystal's structure or ground state is in some doubt; see the notes after the results.", "structure": {"cell": {"a": 6.033, "b": 3.554, "c": 10.361, "beta": 90.57}, "sites": [["Ti", "2e", 0.0265, 0.25, 0.1158], ["Ti", "2e", 0.1533, 0.25, 0.4216], ["Ti", "2e", 0.5305, 0.25, 0.2097], ["Ni", "2e", 0.1302, 0.25, 0.703], ["Ni", "2e", 0.5095, 0.25, 0.587], ["Ni", "2e", 0.648, 0.25, 0.956], ["P", "2e", 0.2673, 0.25, 0.9165], ["P", "2e", 0.7386, 0.25, 0.412], ["P", "2e", 0.7677, 0.25, 0.7483]], "relaxed_in": "r²SCAN", "starting_structure": "a calculated one from the Alexandria database"}, "values": {"plasma_frequency_eV": 1.76, "rms_fermi_velocity_1e5_m_per_s": 1.39, "resistivity_times_mean_free_path_1e-16_ohm_m2": 24.5, "lowest_plasma_frequency_eV": 1.6, "highest_plasma_frequency_eV": 1.88, "resistivity_times_mean_free_path_along_best_axis_1e-16_ohm_m2": 21.9, "resistivity_times_mean_free_path_along_worst_axis_1e-16_ohm_m2": 29.7}, "ground_state": {"method": "r²SCAN", "program": "dft", "energy_above_hull_meV_per_atom": 22, "magnetic_order": "none"}, "notes_on_the_results": {"notes": ["The plasma frequency is 1.88 eV along b, 1.77 at 12° from c and 1.60 at 12° from the normal to the bc plane, with a root mean square of 1.76. On their own k-mesh, these sums have 0.76 states per eV and atom at the Fermi level.", "The resistivity times λ is 21.9 × 10⁻¹⁶ Ω m² along b, 23.1 at 2° from c and 29.7 at 2° from the normal to the bc plane, with a harmonic mean of 24.5.", "The remaining notes are on the crystal's structure and ground state.", "The crystal lies 22 meV per atom above another structure of this formula, one from the Materials Project in space group Pnma."]}, "run_times": {"this_property": ["r²SCAN single point with band energies, 9 runs (18 atoms, 192 k-points): from 33 s (bands at 104 k-points) to 71 s (bands at 612 k-points) on 16 vCPUs (Intel Xeon), summing to 8.6 min.", "BoltzTraP2, band interpolation and Boltzmann transport, 4 runs (18 atoms, 8 bands): from 3 s (104 irreducible k-points) to 15 s (1,836 irreducible k-points) on 4 vCPUs (AMD EPYC), summing to 25 s.", "Together these used 2.3 vCPU-hours."]}}